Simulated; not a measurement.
{"formula": "LaPdHg", "space_group": "P-62m", "property": "electric field gradients and quadrupole couplings", "method": {"name": "r²SCAN", "program": "our DFT code", "known_error": "These runs use's own PAW data, which differ from the ground state's."}, "notes": ["The gradients are for atoms at rest. Vzz is the tensor's principal value of largest size. A coupling is the size of eQVzz/h, for the isotope's tabulated quadrupole moment Q (Stone, IAEA, INDC(NDS)-0833, 2021). A site's number counts its element's sites in the structure's order.", "Spin–orbit coupling is left out, which can move the gradients at and beside Hg. In our tests it moved some heavy elements' by next to nothing, and Bi's in Bi₂Se₃ by over half.", "We haven't compared a gradient at Hg with measurement, so the known error doesn't cover it."], "caution": "Some of these results are doubtful; see the notes after them.", "structure": {"cell": {"a": 7.821, "c": 4.04}, "sites": [["La", "3f", 0.4013, 0, 0], ["Pd", "1a", 0, 0, 0], ["Pd", "2d", "1/3", "2/3", 0.5], ["Hg", "3g", 0.7413, 0, 0.5]], "relaxed_in": "r²SCAN", "starting_structure": "a calculated one from the Materials Project"}, "values": {"sites": {"La": {"Vzz_1e21_V_per_m2": -2.25, "asymmetry": 0.9, "isotope": "139La", "quadrupole_coupling_size_MHz": 11.2, "highest_NQR_line_MHz": 2.19}, "Pd1": {"Vzz_1e21_V_per_m2": -1.95, "asymmetry": 0.0, "isotope": "105Pd", "quadrupole_coupling_size_MHz": 31.1, "highest_NQR_line_MHz": 9.33}, "Pd2": {"Vzz_1e21_V_per_m2": 11.1, "asymmetry": 0.0, "isotope": "105Pd", "quadrupole_coupling_size_MHz": 178, "highest_NQR_line_MHz": 53.3}, "Hg": {"Vzz_1e21_V_per_m2": -2.98, "asymmetry": 0.95, "Vzz_axis": "at right angles to c", "isotope": "201Hg", "quadrupole_coupling_size_MHz": 27.9, "highest_NQR_line_MHz": 15.9}}}, "ground_state": {"method": "r²SCAN", "program": "our DFT code", "energy_above_hull_meV_per_atom": 0, "magnetic_order": "none"}, "notes_on_the_results": {"notes": ["At Hg, a coarser mesh of k-points changes the gradient by 6%.", "The gradient at Pd1 and Pd2 is what is left of large parts that cancel. In our repeats of gradients over 0.3 × 10²¹ V/m² that passed our other checks, our DFT code's and VASP's sizes differed by over a quarter at 3 of 36 sites of Pd.", "At La, Pd1 and Pd2, a coarser mesh of k-points may change the gradient by up to a quarter, or by 0.04 × 10²¹ V/m² where it is small.", "Where the asymmetry is near 1, Vzz's sign and axis say little.", "The remaining notes are on the crystal's structure and ground state.", "Learned potentials relaxed some other structures of this formula and put them higher, and DFT didn't calculate them, so one may still be lower."]}, "run_times": {"this_property": ["Our DFT code, r²SCAN single point with electric field gradients (9 atoms, 2,420 k-points): 2.8 min on 4 vCPUs (Intel Xeon).", "Our DFT code, r²SCAN single point with electric field gradients on a coarser k-mesh as a check (9 atoms, 1,024 k-points): 2.2 min on 4 vCPUs (Intel Xeon).", "Together these used 20 vCPU-minutes."]}}